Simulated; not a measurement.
{"fragment": "Al(CH2CHCH2)(C2H5)2", "formula": "AlC7H15", "face": "CoAl(110)", "about": "Part of a network of reactions for the thermal atomic layer deposition of CoAl on itself. The slab was cut from the crystal at rev-vdW-DF2's lattice (a = 2.839 Å), and is 6.2 Å thick, with its lowest 50% of atoms held and Al and Co outermost. It's the face that NiAl and RhAl have lowest in rev-vdW-DF2, and its surface energy is 5% above that of CoAl's own lowest, (210), at the middle of the film's range of chemical potentials. In rev-vdW-DF2's tests of this slab with Cl, CO and an adatom, a finer k-mesh than the energies' moved an energy of adsorption by up to 0.02 eV (0.8%), a wider cell (where the site was the same) by 0.006 eV (0.3%), and more held layers by 0.04 eV (1.9%), where the percentages are of those energies' mean size. The clean slab has no moment in rev-vdW-DF2, but r²SCAN+rVV10 has a magnetic state that is 41 meV an atom lower, which isn't used.", "method": "Plane-wave PAW DFT. rev-vdW-DF2 made the structures and vibrations, from starts that learned potentials proposed, and r²SCAN+rVV10, optB88-vdW and RPBE are single points on those structures. optB88-vdW is close kin to rev-vdW-DF2, so their agreement shows little, and RPBE has no dispersion, so it binds large fragments too weakly. A star marks what is adsorbed. Each fragment is alone in its cell on a clean face, where a film that grows is crowded and rough. Energies are electronic, with no zero-point energy unless they say so. The slab is Al32Co32, with its lowest 32 atoms held, in a cell of 0.91 nm² by 25 Å, with a dipole correction. Its k-mesh is 2×2 shifted for structures and 3×3 shifted for energies, which are extrapolated from a Gaussian smearing of 0.2 eV. Each energy had a search for lower electronic states. rev-vdW-DF2's also tested for a magnet, and the other methods have spin only where it found one. Free molecules and solids were relaxed in rev-vdW-DF2 too, in cells and meshes of their own, and each method has one cutoff for them and the slab. Atoms count as bonded within 1.22 times the sum of their covalent radii plus 0.1 Å, and hollows of different stacking aren't told apart. Wavenumbers are with the slab held still, so by the reduced mass the stretch of a bond to one of its atoms is too low, by up to about half where that atom is much the lighter.", "search": "The learned potential PET-MAD relaxed 112 starts, which were made by docking it at random sites. It then tried 96 changes to the lowest. Another learned potential relaxed 144 more starts. DFT relaxed 5 of the proposed structures.", "known_errors": ["Against 9 binding energies of H, O and small molecules on Ru, Rh and Ir, derived from measurements, the mean absolute error was 0.33 eV (29% of the mean size) in rev-vdW-DF2, 0.49 (43%) in r²SCAN+rVV10, 0.33 (29%) in optB88-vdW and 0.29 (25%) in RPBE. In rev-vdW-DF2, all of them were too strong. RPBE's error is mostly that of NH₃ and two alkanes, which it binds too weakly or not at all. In rev-vdW-DF2, 7 differences between them of over 0.2 eV (0.61 on average) were 25% off, and 100% had the right sign. So rev-vdW-DF2 missed our pass mark (0.2 eV and 25%, with differences under 50% off and 85% right in sign). Trends between faces are barely tested. No measured case had a halogen, a precursor or a large ligand, or was on Mo or a compound.", "In all 26 whole reactions that were checked against tabulated enthalpies (of metal halides, carbonyls and RuO₄), all four methods put the way from the gaseous precursor to the film too far uphill, by a mean 1.6 to 1.9 eV a molecule (47% to 57% of the mean size). Their spread doesn't show this error, and how it's shared among the steps is unknown.", "A random 75 early fragments were searched again, about three times as hard and from another seed. In rev-vdW-DF2 that found a state over 0.1 eV lower (3% of a mean formation energy) in 6 of them, by at most 0.8 eV. The larger ones among them had had about 50 to 65 starts on PET-MAD, where later ones have 112."], "first_starts_that_became_something_else_on_PET-MAD": {"Al(C2H5)2* + CH2CHCH2*": 12, "Al(CH2CHCH2)(C2H5)* + C2H5*": 4, "AlH(CH2CHCH)(C2H5)2*": 1}, "adsorption_energy_eV": {"reaction": "Al(CH2CHCH2)(C2H5)2(g) → Al(CH2CHCH2)(C2H5)2*", "rev-vdW-DF2": -2.85, "r²SCAN+rVV10": -3.08, "optB88-vdW": -2.75, "RPBE": -1.21, "range": "1.87 eV, 76% of their mean size (0.33 eV without RPBE)", "signs": "agree"}, "formation_energy_eV": {"reaction": "Al(solid) + 7 CH4(g) → Al(CH2CHCH2)(C2H5)2* + 6.5 H2(g)", "rev-vdW-DF2": 3.31, "r²SCAN+rVV10": 3.71, "optB88-vdW": 3.18, "RPBE": 5.74, "range": "2.56 eV, 64% of their mean size (0.53 eV without RPBE)", "signs": "agree"}, "desorption": {"about": "Whole, by detailed balance with an ideal gas, assuming that every collision sticks with no barrier, on 15 sites a nm². It may react sooner. The adsorbate's atoms vibrate harmonically on a rigid slab, with imaginary modes and those under 50 cm⁻¹ raised to that, which understates the entropy of what is loosely bound.", "°C": [200, 300, 400], "rev-vdW-DF2_zero_point_change_on_adsorbing_eV": -0.02, "free_energy_of_adsorption_at_10_Pa_eV": {"rev-vdW-DF2": [-1.45, -1.16, -0.88], "r²SCAN+rVV10": [-1.69, -1.4, -1.11], "optB88-vdW": [-1.36, -1.07, -0.78], "RPBE": [0.19, 0.47, 0.76]}, "log10_rate_constant_per_s": {"rev-vdW-DF2": [-11.6, -6.4, -2.8], "r²SCAN+rVV10": [-14.1, -8.5, -4.5], "optB88-vdW": [-10.6, -5.6, -2.1], "RPBE": [5.8, 8.0, 9.5], "range": [19.9, 16.5, 14.0], "range_without_RPBE": [3.5, 2.9, 2.4]}}, "in_rev-vdW-DF2": {"bonded": "Al to 2 Al and 2 Co; C to 1 Co (×3)", "bonds_to_the_slab_Å": {"Al1–Co(s)": [2.39, 2.84], "Al1–Al(s)": [2.94, 2.96], "C16–Co(s)": [2.07], "C19–Co(s)": [2.1], "C21–Co(s)": [2.06]}, "own_bonds_Å": {"Al1–C2": 2.02, "C2–C5": 1.53, "Al1–C9": 2.02, "C9–C12": 1.53, "C16–C19": 1.48, "C19–C21": 1.43}, "bader_charge_e": -0.07, "bader_charges_e": {"Al1": 2.0, "C2": -0.63, "C5": 0.03, "C9": -0.63, "C12": 0.03, "C16": -0.25, "C19": -0.17, "C21": -0.21}, "work_function_eV": {"clean": 5.0, "with_it": 4.55}, "d_band_centre_of_the_bonded_atoms_when_clean_eV": -0.72, "largest_move_of_a_slab_atom_Å": 0.25, "wavenumbers_cm-1": "34 51 63 72 74 87 107 120 133 141 148 171 194 231 247 293 316 377 428 487 511 549 580 634 651 750 876 893 896 902 924 932 939 974 977 1003 1072 1149 1155 1156 1199 1207 1214 1340 1353 1359 1381 1391 1404 1423 1427 1430 1443 1450 2872 2880 2883 2888 2892 2918 2920 2940 2942 2944 2959 2963 2967 2973 3048", "poses_and_their_eV_above_it_on_the_structures_mesh": [["Al to 2 Al and 2 Co; C to 1 Co (×3)", 0.0], ["Al to 2 Al and 2 Co; C to 1 Co (×2); C to 1 Al and 2 Co; H to 1 Co; C to 1 Al", 0.28], ["Al to 2 Al and 2 Co; C to 1 Co (×2); H to 1 Co (×2); C to 1 Al; C to 1 Al and 2 Co", 0.31], ["Al to 2 Al and 2 Co; C to 1 Co (×2); C to 1 Al; C to 1 Al and 2 Co; H to 1 Co", 0.36]], "structure_Å": "Al1 0.00 0.00 2.04; C2 -1.27 1.03 3.23; H3 -1.36 0.43 4.15; H4 -2.29 1.10 2.81; C5 -0.77 2.44 3.59; H6 -1.43 2.94 4.32; H7 -0.74 3.10 2.70; H8 0.24 2.43 4.02; C9 1.35 -0.99 3.16; H10 1.74 -1.90 2.68; H11 0.78 -1.34 4.05; C12 2.53 -0.12 3.62; H13 3.20 -0.65 4.31; H14 3.15 0.21 2.77; H15 2.18 0.79 4.14; C16 -1.44 -2.25 2.01; H17 -0.60 -2.84 2.39; H18 -1.62 -1.41 2.71; C19 -2.68 -3.05 1.90; H20 -3.60 -2.54 2.21; C21 -2.69 -4.48 1.96; H22 -3.60 -4.97 2.34; H23 -1.77 -4.97 2.32; Al(s) -1.99 0.73 -0.03; Al(s) 1.31 -1.60 -0.04; Co(s) -1.18 -1.64 0.04; Co(s) 0.49 0.73 -0.18; Co(s) -2.81 -3.92 -0.02"}, "notes_on_the_results": {"doubts": ["It is 0.28 eV higher in rev-vdW-DF2 in the lowest pose found with no bond past the usual limit."]}, "run_times": ["a search for a fragment's poses with the learned potential PET-MAD (87 atoms): 1,098 s on 16 vCPUs (AMD EPYC).", "relaxations with a learned potential, and not DFT (87 atoms): 30 s on one shared H100.", "rev-vdW-DF2 relaxation of a slab, 6 runs (64 to 87 atoms): 17 to 237 s each on 16 vCPUs (AMD EPYC, Intel Xeon).", "rev-vdW-DF2 single point on a slab, with a search for lower electronic states, 3 runs (64 to 87 atoms): 11 to 293 s each on 16 vCPUs (AMD EPYC).", "r²SCAN+rVV10 single point on a slab, with a search for lower electronic states, 2 runs (64 to 87 atoms): 66 to 132 s each on 16 vCPUs (AMD EPYC, Intel Xeon).", "optB88-vdW single point on a slab, with a search for lower electronic states, 2 runs (64 to 87 atoms): 23 to 103 s each on 16 vCPUs (AMD EPYC, Intel Xeon).", "RPBE single point on a slab, with a search for lower electronic states, 2 runs (64 to 87 atoms): 18 to 26 s each on 16 vCPUs (AMD EPYC).", "rev-vdW-DF2 force constants of an adsorbate by finite differences in the DFT code, 4 runs (87 atoms): 264 to 699 s each on 16 vCPUs (AMD EPYC, Intel Xeon)."]}